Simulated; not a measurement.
{"pair": "S–Ir", "atomic_numbers": [16, 77], "series": ["Short-range repulsion between S and another atom", "Short-range repulsion between Ir and another atom"], "about": "The energy of two neutral atoms as they're pushed together, over that of the separate atoms in the same method. It sets how an ion scatters and slows in plasma etching, sputtering and implantation. Each value is that of the lowest electronic state found with the nuclei at rest. A real collision can be too fast to stay in that state, and can eject electrons, and in a solid the neighbours change the last few eV.", "method": "All-electron calculations in PySCF, spin-unrestricted, with scalar relativity (spin-free X2C), Gaussian nuclei, density fitting and no spin–orbit coupling. The basis is Dyall's uncontracted all-electron triple-zeta one, to which we added even-tempered diffuse functions, and d and f functions in its gaps. It has no counterpoise correction. Of the functionals, r²SCAN is the main one, and only ωB97M-V has a term for dispersion.", "search": "At each distance r²SCAN searched the spins and the numbers of filled σ, π, δ and φ orbitals, in the like double-zeta basis, with real orbitals and the symmetry C2v. It moved one electron at a time, tried the neighbouring distances' configurations and orbitals, and tried opposite spins on the two atoms. The other methods ranked up to twelve of its configurations within 2 eV of its lowest, in that basis. Its own lowest few and each of theirs were then run in the triple-zeta basis, where each method gives its lowest. They all start from r²SCAN's orbitals, so they can miss a state that it puts higher or lacks, as where Hartree–Fock would part the two spins further, or slide into another of the same symmetry. No solution's stability was tested, so one may be a saddle point, and too high. For each free atom, up to eight within 2 eV were run in every method. A d-block atom was also run from every high-spin filling of its s and d orbitals, and of their hybrids. Under about 100 eV, Hartree–Fock then made a like search of its own for the pair, and gives the lower of its two results. MP2 and CCSD(T) weren't run on that search's states.", "correlated_methods": "CCSD(T) is unrestricted MP2 in the triple-zeta basis, plus the difference between CCSD(T) and MP2 in the double-zeta one, without its highest empty orbitals. For the pair it's the lowest over the configurations that are lowest in r²SCAN, ωB97M-V or MP2. A run with an amplitude over 0.6 has broken down, and isn't counted, for the pair or for an atom. CCSD(T) also needs the same Hartree–Fock determinant in both bases. So under 100 eV it isn't given where a jump in the difference between their MP2 correlation energies suggests otherwise, as at about 0.2% of points. MP2 and CCSD(T) correlate the outer 15 of the 93 electrons, and are given only at distances where a gap still lies between those and the rest. In MP2 tests of four heavy pairs that freeze shallow shells, that raised the repulsion by up to 4% at 20 to 110 eV, and by up to 16% at a few eV.", "formulas": "ZBL, Kr–C and Molière aren't calculations of this pair. They're the general screened Coulomb formulas that simulators of sputtering and implantation use, with the last two on Firsov's screening length, as in SDTrimSP's manual (Mutzke et al., report IPP 2019-02).", "numerical_checks": "A sample of 89 pairs was searched again, about twice as widely. Atoms with open d shells are the hardest to search, and there is one such atom in 39 of those pairs, and two in 14. Of the sample's 1845 distances, the second search was over 0.05 eV lower at 5 (at worst by 0.08 eV, for Mg–La at 2.2 Å, or 4% of its energy of 2.11 eV), and the first at 4 (at worst by 0.12 eV, for Br–Zr at 2 Å, or 7.1% of its energy of -1.67 eV). At 24 test geometries of 12 pairs, a much finer grid, exact integrals on the same density, and dropping fewer nearly dependent functions each moved r²SCAN's repulsion by at most 0.004 eV, and at most 0.7%.", "lab_check": "This sort of pair hasn't been checked against measurements, which we have only for pairs of noble gases. Pairs of noble gases missed our check against 26 curves of 14 pairs, which were fitted to the scattering of fast beams between 1954 and 1974, and mostly come from one review (Leonas, Sov. Phys. Usp. 15, 266 (1973)). At the middles of those curves, from 0.4 to 78 eV, r²SCAN's closest approach is off by a mean 5.4% (the mark was 5%, the signed mean is +3.7% and the worst 13%), CCSD(T)'s by 5.4% and the ZBL formula's by 9.7%. In its changes between pairs, of a mean 0.61 Å, r²SCAN is off by 21% (the mark was a third), with the right sign in 219 of the 222 over 0.1 Å.", "doubts": ["All the methods lack spin–orbit coupling, which is strong in Ir. In rough tests of six pairs with W, Pt, Pb or Bi (smeared r²SCAN without spin, in the double-zeta basis), it raised the repulsion by 8 to 48% at 2 to 5 eV, and moved it by up to 5% near 35 eV, and by at most 0.6% over 200 eV. So the last few eV are probably too low, and the free atom's spin needn't be the real one's."], "free_atoms_in_r²SCAN": {"S": {"spin": 2, "highest_filled_level_eV": -6.39}, "Ir": {"spin": 3, "highest_filled_level_eV": -5.71}}, "energies_eV": [{"distance_Å": 0.3, "r²SCAN": 7221.5, "LDA": 7205.8, "PBE0": 7218.6, "ωB97M-V": 7221.7, "Hartree–Fock": 7228.0, "ZBL": 7836.8, "Kr–C": 7310.5, "Molière": 7732.3}, {"distance_Å": 0.35, "r²SCAN": 4842.2, "LDA": 4828.2, "PBE0": 4839.7, "ωB97M-V": 4842.5, "Hartree–Fock": 4848.7, "ZBL": 5270.4, "Kr–C": 4902.1, "Molière": 5420.4}, {"distance_Å": 0.4, "r²SCAN": 3355.9, "LDA": 3343.7, "PBE0": 3353.8, "ωB97M-V": 3356.3, "Hartree–Fock": 3362.0, "ZBL": 3667.3, "Kr–C": 3393.6, "Molière": 3919.2}, {"distance_Å": 0.45, "r²SCAN": 2370.9, "LDA": 2360.6, "PBE0": 2369.3, "ωB97M-V": 2371.2, "Hartree–Fock": 2375.9, "MP2": 2372.5, "CCSD(T)": 2373.5, "ZBL": 2622.4, "Kr–C": 2410.4, "Molière": 2897.1}, {"distance_Å": 0.5, "r²SCAN": 1707.1, "LDA": 1698.4, "PBE0": 1706.0, "ωB97M-V": 1707.4, "Hartree–Fock": 1711.6, "MP2": 1708.1, "CCSD(T)": 1709.1, "ZBL": 1917.5, "Kr–C": 1749.0, "Molière": 2176.5}, {"distance_Å": 0.6, "r²SCAN": 943.3, "LDA": 936.6, "PBE0": 942.8, "ωB97M-V": 943.6, "Hartree–Fock": 947.6, "MP2": 944.1, "CCSD(T)": 945.0, "ZBL": 1080.1, "Kr–C": 969.4, "Molière": 1271.4}, {"distance_Å": 0.7, "r²SCAN": 556.5, "LDA": 550.9, "PBE0": 556.3, "ωB97M-V": 556.9, "Hartree–Fock": 561.0, "MP2": 557.6, "CCSD(T)": 558.5, "ZBL": 641.1, "Kr–C": 566.3, "Molière": 766.6}, {"distance_Å": 0.8, "r²SCAN": 337.1, "LDA": 332.3, "PBE0": 337.1, "ωB97M-V": 337.6, "Hartree–Fock": 342.3, "MP2": 338.3, "CCSD(T)": 339.3, "ZBL": 395.6, "Kr–C": 344.0, "Molière": 472.4}, {"distance_Å": 0.9, "r²SCAN": 204.7, "LDA": 200.9, "PBE0": 204.8, "ωB97M-V": 205.5, "Hartree–Fock": 209.5, "MP2": 205.4, "CCSD(T)": 206.6, "ZBL": 251.7, "Kr–C": 215.0, "Molière": 295.9}, {"distance_Å": 1.0, "r²SCAN": 123.9, "LDA": 120.7, "PBE0": 124.1, "ωB97M-V": 124.6, "Hartree–Fock": 128.3, "MP2": 124.0, "CCSD(T)": 125.2, "ZBL": 164.2, "Kr–C": 137.3, "Molière": 187.6}, {"distance_Å": 1.1, "r²SCAN": 75.27, "LDA": 72.37, "PBE0": 75.42, "ωB97M-V": 75.87, "Hartree–Fock": 79.27, "MP2": 75.02, "CCSD(T)": 76.23, "ZBL": 109.4, "Kr–C": 89.15, "Molière": 120.2}, {"distance_Å": 1.2, "r²SCAN": 44.71, "LDA": 41.92, "PBE0": 44.87, "ωB97M-V": 45.23, "Hartree–Fock": 49.22, "MP2": 44.19, "CCSD(T)": 45.4, "ZBL": 74.33, "Kr–C": 58.6, "Molière": 77.66}, {"distance_Å": 1.3, "r²SCAN": 25.48, "LDA": 22.92, "PBE0": 25.66, "ωB97M-V": 25.99, "Hartree–Fock": 30.18, "MP2": 24.84, "CCSD(T)": 26.08, "ZBL": 51.38, "Kr–C": 38.9, "Molière": 50.52}, {"distance_Å": 1.4, "r²SCAN": 13.32, "LDA": 10.94, "PBE0": 13.53, "ωB97M-V": 13.83, "Hartree–Fock": 18.0, "MP2": 12.65, "CCSD(T)": 13.87, "ZBL": 36.08, "Kr–C": 26.02, "Molière": 33.06}, {"distance_Å": 1.5, "r²SCAN": 5.644, "LDA": 3.412, "PBE0": 5.879, "ωB97M-V": 6.159, "Hartree–Fock": 10.31, "MP2": 5.015, "CCSD(T)": 6.164, "ZBL": 25.71, "Kr–C": 17.52, "Molière": 21.74}, {"distance_Å": 1.6, "r²SCAN": 0.898, "LDA": -1.203, "PBE0": 1.162, "ωB97M-V": 1.42, "Hartree–Fock": 5.422, "MP2": 0.342, "CCSD(T)": 1.395, "ZBL": 18.57, "Kr–C": 11.86, "Molière": 14.37}, {"distance_Å": 1.8, "r²SCAN": -3.467, "LDA": -5.316, "PBE0": -3.105, "ωB97M-V": -2.876, "Hartree–Fock": 0.19, "MP2": -3.409, "CCSD(T)": -2.904, "ZBL": 10.03, "Kr–C": 5.5, "Molière": 6.342}, {"distance_Å": 2.0, "r²SCAN": -4.811, "LDA": -6.103, "PBE0": -4.428, "ωB97M-V": -4.178, "Hartree–Fock": -1.254, "MP2": -4.517, "CCSD(T)": -4.13, "ZBL": 5.633, "Kr–C": 2.586, "Molière": 2.835}], "closest_approach": {"about": "The turning point of a head-on collision with that energy in the centre-of-mass frame, by interpolating each method's energies.", "values": [{"energy_eV": 1, "distance_Å": {"r²SCAN": 1.597, "LDA": 1.545, "PBE0": 1.605, "ωB97M-V": 1.613, "Hartree–Fock": 1.747, "MP2": 1.581, "CCSD(T)": 1.612, "ZBL": 2.665, "Kr–C": 2.256, "Molière": 2.263}, "formulas'_errors_in_%_of_r²SCAN's_distance": {"ZBL": 66.8, "Kr–C": 41.2, "Molière": 41.7}, "of_the_methods_but_Hartree–Fock": {"spread_in_%_of_r²SCAN's_distance": 4.2, "against_ZBL": "all stop the atoms closer together"}}, {"energy_eV": 3, "distance_Å": {"r²SCAN": 1.549, "LDA": 1.507, "PBE0": 1.554, "ωB97M-V": 1.56, "Hartree–Fock": 1.666, "MP2": 1.536, "CCSD(T)": 1.559, "ZBL": 2.232, "Kr–C": 1.96, "Molière": 1.986}, "formulas'_errors_in_%_of_r²SCAN's_distance": {"ZBL": 44.1, "Kr–C": 26.6, "Molière": 28.2}, "of_the_methods_but_Hartree–Fock": {"spread_in_%_of_r²SCAN's_distance": 3.4, "against_ZBL": "all stop the atoms closer together"}}, {"energy_eV": 10, "distance_Å": {"r²SCAN": 1.438, "LDA": 1.41, "PBE0": 1.44, "ωB97M-V": 1.444, "Hartree–Fock": 1.505, "MP2": 1.43, "CCSD(T)": 1.444, "ZBL": 1.801, "Kr–C": 1.644, "Molière": 1.688}, "formulas'_errors_in_%_of_r²SCAN's_distance": {"ZBL": 25.3, "Kr–C": 14.4, "Molière": 17.4}, "of_the_methods_but_Hartree–Fock": {"spread_in_%_of_r²SCAN's_distance": 2.4, "against_ZBL": "all stop the atoms closer together"}}, {"energy_eV": 30, "distance_Å": {"r²SCAN": 1.272, "LDA": 1.257, "PBE0": 1.273, "ωB97M-V": 1.275, "Hartree–Fock": 1.301, "MP2": 1.268, "CCSD(T)": 1.276, "ZBL": 1.454, "Kr–C": 1.364, "Molière": 1.423}, "formulas'_errors_in_%_of_r²SCAN's_distance": {"ZBL": 14.3, "Kr–C": 7.3, "Molière": 11.9}, "of_the_methods_but_Hartree–Fock": {"spread_in_%_of_r²SCAN's_distance": 1.5, "against_ZBL": "all stop the atoms closer together"}}, {"energy_eV": 100, "distance_Å": {"r²SCAN": 1.043, "LDA": 1.037, "PBE0": 1.044, "ωB97M-V": 1.045, "Hartree–Fock": 1.052, "MP2": 1.043, "CCSD(T)": 1.046, "ZBL": 1.123, "Kr–C": 1.073, "Molière": 1.142}, "formulas'_errors_in_%_of_r²SCAN's_distance": {"ZBL": 7.6, "Kr–C": 2.9, "Molière": 9.5}, "of_the_methods_but_Hartree–Fock": {"spread_in_%_of_r²SCAN's_distance": 0.8, "against_ZBL": "all stop the atoms closer together"}}, {"energy_eV": 300, "distance_Å": {"r²SCAN": 0.823, "LDA": 0.82, "PBE0": 0.823, "ωB97M-V": 0.824, "Hartree–Fock": 0.827, "MP2": 0.824, "CCSD(T)": 0.825, "ZBL": 0.86, "Kr–C": 0.829, "Molière": 0.897}, "formulas'_errors_in_%_of_r²SCAN's_distance": {"ZBL": 4.5, "Kr–C": 0.6, "Molière": 8.9}, "of_the_methods_but_Hartree–Fock": {"spread_in_%_of_r²SCAN's_distance": 0.5, "against_ZBL": "all stop the atoms closer together"}}, {"energy_eV": 1000, "distance_Å": {"r²SCAN": 0.59, "LDA": 0.588, "PBE0": 0.589, "ωB97M-V": 0.59, "Hartree–Fock": 0.59, "MP2": 0.59, "CCSD(T)": 0.59, "ZBL": 0.614, "Kr–C": 0.594, "Molière": 0.647}, "formulas'_errors_in_%_of_r²SCAN's_distance": {"ZBL": 4.2, "Kr–C": 0.8, "Molière": 9.7}, "of_the_methods_but_Hartree–Fock": {"spread_in_%_of_r²SCAN's_distance": 0.3, "against_ZBL": "all stop the atoms closer together"}}, {"energy_eV": 3000, "distance_Å": {"r²SCAN": 0.4158, "LDA": 0.4153, "PBE0": 0.4158, "ωB97M-V": 0.4159, "Hartree–Fock": 0.4161, "ZBL": 0.4295, "Kr–C": 0.4176, "Molière": 0.4441}, "formulas'_errors_in_%_of_r²SCAN's_distance": {"ZBL": 3.3, "Kr–C": 0.4, "Molière": 6.8}, "of_the_methods_but_Hartree–Fock": {"spread_in_%_of_r²SCAN's_distance": 0.1, "against_ZBL": "all stop the atoms closer together"}}]}, "momentum_transfer_cross_section": {"about": "The classical scattering integral of 1 − cos θ over the impact area, at that energy in the centre-of-mass frame, by our own quadrature. A calculated curve counts only where it's positive, so the pair's attraction is left out. The nuclear stopping is the energy that the moving atom loses to one at rest, integrated over the impact area, and so is that area times half its loss in a head-on collision. It's for the elements' mean masses, and leaves out electronic stopping.", "values": [{"energy_eV": 100, "area_Å²": {"r²SCAN": 3.93, "LDA": 3.88, "PBE0": 3.93, "ωB97M-V": 3.94, "Hartree–Fock": 4.01, "MP2": 3.93, "CCSD(T)": 3.95, "ZBL": 4.63, "Kr–C": 4.2, "Molière": 4.69}, "formulas'_errors_in_%_of_r²SCAN's_area": {"ZBL": 17.8, "Kr–C": 6.8, "Molière": 19.2}, "nuclear_stopping": {"S on Ir": {"energy_in_the_laboratory_eV": 117, "eV_Å²": {"r²SCAN": 112.0, "ZBL": 132.0}}, "Ir on S": {"energy_in_the_laboratory_eV": 700, "eV_Å²": {"r²SCAN": 674.0, "ZBL": 794.0}}}}, {"energy_eV": 300, "area_Å²": {"r²SCAN": 2.54, "LDA": 2.52, "PBE0": 2.54, "ωB97M-V": 2.54, "Hartree–Fock": 2.55, "MP2": 2.54, "CCSD(T)": 2.55, "ZBL": 2.79, "Kr–C": 2.58, "Molière": 2.99}, "formulas'_errors_in_%_of_r²SCAN's_area": {"ZBL": 10.0, "Kr–C": 1.8, "Molière": 17.8}, "nuclear_stopping": {"S on Ir": {"energy_in_the_laboratory_eV": 350, "eV_Å²": {"r²SCAN": 218.0, "ZBL": 239.0}}, "Ir on S": {"energy_in_the_laboratory_eV": 2099, "eV_Å²": {"r²SCAN": 1300.0, "ZBL": 1430.0}}}}, {"energy_eV": 1000, "area_Å²": {"r²SCAN": 1.37, "LDA": 1.37, "PBE0": 1.37, "ωB97M-V": 1.37, "Hartree–Fock": 1.38, "MP2": 1.38, "CCSD(T)": 1.38, "ZBL": 1.48, "Kr–C": 1.38, "Molière": 1.64}, "formulas'_errors_in_%_of_r²SCAN's_area": {"ZBL": 7.6, "Kr–C": 0.5, "Molière": 19.3}, "nuclear_stopping": {"S on Ir": {"energy_in_the_laboratory_eV": 1167, "eV_Å²": {"r²SCAN": 393.0, "ZBL": 423.0}}, "Ir on S": {"energy_in_the_laboratory_eV": 6996, "eV_Å²": {"r²SCAN": 2360.0, "ZBL": 2530.0}}}}, {"energy_eV": 3000, "area_Å²": {"r²SCAN": 0.704, "LDA": 0.702, "PBE0": 0.704, "ωB97M-V": 0.704, "Hartree–Fock": 0.705, "ZBL": 0.755, "Kr–C": 0.712, "Molière": 0.829}, "formulas'_errors_in_%_of_r²SCAN's_area": {"ZBL": 7.2, "Kr–C": 1.1, "Molière": 17.6}, "nuclear_stopping": {"S on Ir": {"energy_in_the_laboratory_eV": 3500, "eV_Å²": {"r²SCAN": 604.0, "ZBL": 648.0}}, "Ir on S": {"energy_in_the_laboratory_eV": 20987, "eV_Å²": {"r²SCAN": 3620.0, "ZBL": 3880.0}}}}]}, "electronic_states": {"about": "In r²SCAN. The screening is the energy as a share of the bare nuclei's repulsion. The spin is the excess of electrons with one spin over those with the other, or 2S. Where S² is well over S(S + 1), the determinant mixes several spin states, and its spin needn't be the true ground state's. Other methods' spins are given where their lowest configuration's differs. A dipole is positive if the second atom's end is. The next configuration's energy is over the lowest's, and is given only where one that was run lies within 1 eV. It has to differ in its numbers of σ, π, δ or φ electrons, or of doubly filled orbitals.", "values": [{"distance_Å": 0.3, "screening": 0.122, "electrons": "33 σ, 40 π, 16 δ, 4 φ", "spin": 1, "S²": 0.76, "highest_filled_level_eV": -5.61, "dipole_D": -3.45, "starts_tried": 7}, {"distance_Å": 0.35, "screening": 0.0955, "electrons": "34 σ, 39 π, 16 δ, 4 φ", "spin": 1, "S²": 0.76, "highest_filled_level_eV": -5.46, "dipole_D": -3.96, "next_configuration_eV": 0.43, "starts_tried": 10}, {"distance_Å": 0.4, "screening": 0.0757, "electrons": "34 σ, 39 π, 16 δ, 4 φ", "spin": 1, "S²": 0.76, "highest_filled_level_eV": -5.34, "dipole_D": -2.85, "starts_tried": 6}, {"distance_Å": 0.45, "screening": 0.0601, "electrons": "34 σ, 39 π, 16 δ, 4 φ", "spin": 1, "S²": 0.76, "highest_filled_level_eV": -5.47, "dipole_D": -2.4, "starts_tried": 6}, {"distance_Å": 0.5, "screening": 0.0481, "electrons": "34 σ, 39 π, 16 δ, 4 φ", "spin": 1, "S²": 0.76, "highest_filled_level_eV": -5.79, "dipole_D": -1.95, "starts_tried": 6}, {"distance_Å": 0.6, "screening": 0.0319, "electrons": "33 σ, 40 π, 16 δ, 4 φ", "spin": 1, "S²": 0.76, "highest_filled_level_eV": -6.17, "dipole_D": 0.8, "next_configuration_eV": 0.13, "starts_tried": 6}, {"distance_Å": 0.7, "screening": 0.022, "electrons": "34 σ, 39 π, 16 δ, 4 φ", "spin": 1, "S²": 0.76, "highest_filled_level_eV": -6.36, "dipole_D": 0.73, "next_configuration_eV": 0.11, "starts_tried": 6}, {"distance_Å": 0.8, "screening": 0.0152, "electrons": "34 σ, 39 π, 16 δ, 4 φ", "spin": 1, "S²": 0.75, "highest_filled_level_eV": -5.4, "dipole_D": 2.58, "starts_tried": 10}, {"distance_Å": 0.9, "screening": 0.0104, "electrons": "35 σ, 38 π, 16 δ, 4 φ", "spin": 3, "S²": 3.76, "highest_filled_level_eV": -4.7, "dipole_D": -1.11, "next_configuration_eV": 0.48, "starts_tried": 13}, {"distance_Å": 1.0, "screening": 0.00698, "electrons": "35 σ, 38 π, 16 δ, 4 φ", "spin": 3, "S²": 3.76, "highest_filled_level_eV": -5.59, "dipole_D": -0.39, "starts_tried": 11}, {"distance_Å": 1.1, "screening": 0.00467, "electrons": "35 σ, 38 π, 16 δ, 4 φ", "spin": 3, "S²": 3.76, "highest_filled_level_eV": -5.13, "dipole_D": 0.15, "spin_in_other_methods": {"LDA": 1}, "next_configuration_eV": 0.21, "starts_tried": 13}, {"distance_Å": 1.2, "screening": 0.00302, "electrons": "36 σ, 37 π, 16 δ, 4 φ", "spin": 1, "S²": 0.76, "highest_filled_level_eV": -4.61, "dipole_D": -0.29, "spin_in_other_methods": {"Hartree–Fock": 3}, "next_configuration_eV": 0.71, "starts_tried": 31}, {"distance_Å": 1.3, "screening": 0.00187, "electrons": "36 σ, 37 π, 16 δ, 4 φ", "spin": 1, "S²": 0.76, "highest_filled_level_eV": -4.49, "dipole_D": 0.11, "starts_tried": 31}, {"distance_Å": 1.4, "screening": 0.00105, "electrons": "36 σ, 37 π, 16 δ, 4 φ", "spin": 1, "S²": 0.76, "highest_filled_level_eV": -4.53, "dipole_D": 0.29, "starts_tried": 31}, {"distance_Å": 1.5, "screening": 0.000477, "electrons": "36 σ, 37 π, 16 δ, 4 φ", "spin": 1, "S²": 0.76, "highest_filled_level_eV": -4.67, "dipole_D": 0.39, "starts_tried": 31}, {"distance_Å": 1.6, "screening": 8.1e-05, "electrons": "36 σ, 37 π, 16 δ, 4 φ", "spin": 1, "S²": 0.77, "highest_filled_level_eV": -4.87, "dipole_D": 0.47, "spin_in_other_methods": {"Hartree–Fock": 3}, "next_configuration_eV": 0.73, "starts_tried": 31}, {"distance_Å": 1.8, "screening": -0.000352, "electrons": "36 σ, 38 π, 15 δ, 4 φ", "spin": 3, "S²": 3.78, "highest_filled_level_eV": -5.73, "dipole_D": 1.56, "spin_in_other_methods": {"LDA": 1, "ωB97M-V": 1, "MP2": 1, "CCSD(T)": 1}, "next_configuration_eV": 0.05, "starts_tried": 38}, {"distance_Å": 2.0, "screening": -0.000542, "electrons": "36 σ, 38 π, 15 δ, 4 φ", "spin": 3, "S²": 3.78, "highest_filled_level_eV": -5.97, "dipole_D": 1.91, "next_configuration_eV": 0.59, "starts_tried": 34}]}, "convergence_with_the_basis": [{"distance_Å": 0.4, "r²SCAN_eV": {"double_zeta": 3384.2, "triple_zeta": 3355.9, "quadruple_zeta": 3351.8}, "triple_over_quadruple_in_%": 0.1}, {"distance_Å": 0.8, "r²SCAN_eV": {"double_zeta": 342.5, "triple_zeta": 337.1, "quadruple_zeta": 336.0}, "triple_over_quadruple_in_%": 0.3}, {"distance_Å": 1.3, "r²SCAN_eV": {"double_zeta": 26.53, "triple_zeta": 25.48, "quadruple_zeta": 25.32}, "triple_over_quadruple_in_%": 0.7}, {"distance_Å": 1.5, "r²SCAN_eV": {"double_zeta": 6.214, "triple_zeta": 5.644, "quadruple_zeta": 5.579}, "triple_over_quadruple_in_%": 1.2}], "against_VASP": {"about": "How close VASP's PAW files can come. These are other runs than those above: r²SCAN without spin and with Fermi smearing of 0.3 eV, for the pair and its atoms, so that both codes treat spin and occupations alike. The values are free energies. VASP had its PBE-made files, a cubic box of 11 Å and the stated cutoff. Its error is against PySCF with all electrons, and includes those of its frozen cores, its overlapping spheres, its cutoff and its box, and that of PySCF's basis. The box's reached 3.5% in tests with Cs, at 3 eV. VASP's error is given as a percentage only where the all-electron repulsion is over 3 eV. A null is a run that didn't converge or finish, as VASP's may not where its spheres overlap far.", "values": [{"distance_Å": 0.9, "all_electrons_eV": 203.7, "VASP_eV": {"S and Ir at 400 eV": 123.5, "S_h and Ir_sv_GW at 900 eV": 174.9}, "error_in_%": {"S and Ir at 400 eV": -39.4, "S_h and Ir_sv_GW at 900 eV": -14.1}}, {"distance_Å": 1.0, "all_electrons_eV": 123.4, "VASP_eV": {"S and Ir at 400 eV": 84.85, "S_h and Ir_sv_GW at 900 eV": 110.6}, "error_in_%": {"S and Ir at 400 eV": -31.2, "S_h and Ir_sv_GW at 900 eV": -10.4}}, {"distance_Å": 1.1, "all_electrons_eV": 74.11, "VASP_eV": {"S and Ir at 400 eV": 57.85, "S_h and Ir_sv_GW at 900 eV": 68.85}, "error_in_%": {"S and Ir at 400 eV": -21.9, "S_h and Ir_sv_GW at 900 eV": -7.1}}, {"distance_Å": 1.2, "all_electrons_eV": 43.38, "VASP_eV": {"S and Ir at 400 eV": 38.1, "S_h and Ir_sv_GW at 900 eV": 41.58}, "error_in_%": {"S and Ir at 400 eV": -12.2, "S_h and Ir_sv_GW at 900 eV": -4.2}}, {"distance_Å": 1.3, "all_electrons_eV": 24.14, "VASP_eV": {"S and Ir at 400 eV": 23.28, "S_h and Ir_sv_GW at 900 eV": 23.61}, "error_in_%": {"S and Ir at 400 eV": -3.6, "S_h and Ir_sv_GW at 900 eV": -2.2}}, {"distance_Å": 1.4, "all_electrons_eV": 11.97, "VASP_eV": {"S and Ir at 400 eV": 12.42, "S_h and Ir_sv_GW at 900 eV": 11.82}, "error_in_%": {"S and Ir at 400 eV": 3.8, "S_h and Ir_sv_GW at 900 eV": -1.3}}, {"distance_Å": 1.5, "all_electrons_eV": 4.292, "VASP_eV": {"S and Ir at 400 eV": 4.895, "S_h and Ir_sv_GW at 900 eV": 4.229}, "error_in_%": {"S and Ir at 400 eV": 14.1, "S_h and Ir_sv_GW at 900 eV": -1.5}}, {"distance_Å": 1.6, "all_electrons_eV": -0.466, "VASP_eV": {"S and Ir at 400 eV": -0.007, "S_h and Ir_sv_GW at 900 eV": -0.507}}, {"distance_Å": 1.8, "all_electrons_eV": -4.863, "VASP_eV": {"S and Ir at 400 eV": -4.672, "S_h and Ir_sv_GW at 900 eV": -4.876}}, {"distance_Å": 2.0, "all_electrons_eV": -5.828, "VASP_eV": {"S and Ir at 400 eV": -5.747, "S_h and Ir_sv_GW at 900 eV": -5.823}}, {"distance_Å": 2.2, "all_electrons_eV": -5.418, "VASP_eV": {"S and Ir at 400 eV": -5.374, "S_h and Ir_sv_GW at 900 eV": -5.405}}]}, "run_times": ["a free atom's levels in PySCF, in r²SCAN and then Hartree–Fock, to choose its frozen core, 2 runs (1 atoms): 3 to 10 s each on 16 vCPUs (AMD EPYC).", "all-electron runs of a free atom in PySCF: a search of its configurations in r²SCAN, and then LDA, PBE0, ωB97M-V, Hartree–Fock, MP2 and CCSD(T), 2 runs (1 atoms): 8 to 340 s each on 16 vCPUs (AMD EPYC, Intel Xeon).", "all-electron runs of the pair at each distance in PySCF: a search of its configurations in r²SCAN, and then LDA, PBE0, ωB97M-V, Hartree–Fock, MP2 and CCSD(T) (2 atoms): 3,662 s on 32 vCPUs (AMD EPYC).", "a search of the pair's configurations, in all-electron Hartree–Fock in PySCF (2 atoms): 1,811 s on 16 vCPUs (AMD EPYC).", "all-electron runs of a free atom in PySCF, from each high-spin filling of its s and d orbitals: r²SCAN, LDA, PBE0, ωB97M-V, Hartree–Fock, MP2 and CCSD(T) (1 atoms): 779 s on 16 vCPUs (AMD EPYC).", "all-electron r²SCAN single points without spin in PySCF, of the pair and its atoms (2 atoms): 176 s on 16 vCPUs (AMD EPYC)."]}